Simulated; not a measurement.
{"formula": "HgGa4As4Se", "space_group": "R3m", "property": "point defect", "of": {"defect": "La on Hg's site"}, "method": {"name": "HSE06 supercell at one k-point, with the atoms held where r²SCAN+rVV10 left them after a search in PBEsol, and corrected for its size", "program": "VASP 6.6.1, with our DFT code for the band gap and the permittivities, and pydefect 0.10.1 for the correction"}, "notes": ["Charges from +1 to −1 were calculated, in a supercell of 70 atoms whose images lie 10.7 Å apart. There, at one mean-value k-point, away from Γ, VASP relaxed twelve defect structures with PBEsol, and then, with r²SCAN+rVV10, the best at each charge that the defect held. A relaxation stops, often at its first step in the second functional, once it is predicted to gain under 4 meV more in the first or 8 meV in the second, and that gain is counted. One that runs out of steps may have up to 50 meV left. The size correction (after Kumagai and Oba) uses a static permittivity of 14.7 to 15.8 by axis.", "Only the nearest neighbours are listed, so longer bonds may be left out.", "A shallow level's depth isn't the hybrid's own, since the model takes its mass and permittivity from the study in r²SCAN.", "The remaining notes are on the crystal's structure and ground state.", "Without spin–orbit coupling, a narrow gap in r²SCAN+rVV10 of a compound of Sb, Te, Hg or Tl can be too wide as well as too narrow.", "With spin–orbit coupling a gap in r²SCAN+rVV10 is usually too narrow, so it needn't be nearer the real one than the gap without."], "caution": "Some of these results are doubtful; see the notes after them.", "structure": {"cell": {"a": 4.026, "c": 50.365}, "sites": [["Hg", "3a", 0, 0, 0], ["Ga", "3a", 0, 0, 0.1949], ["Ga", "3a", 0, 0, 0.3992], ["Ga", "3a", 0, 0, 0.5925], ["Ga", "3a", 0, 0, 0.7971], ["As", "3a", 0, 0, 0.0503], ["As", "3a", 0, 0, 0.2436], ["As", "3a", 0, 0, 0.4479], ["As", "3a", 0, 0, 0.8457], ["Se", "3a", 0, 0, 0.6402]], "relaxed_in": "r²SCAN+rVV10", "starting_structure": "a calculated one, made by putting other elements into a structure from the Materials Project or the Crystallography Open Database and relaxing it with the learned potential PET-OMat"}, "values": {"host_band_gap_eV": 0.98, "stable_charges": [1, 0], "transition_levels": [{"charges": "+1/0", "above_valence_band_eV": 0.98, "below_conduction_band_eV": 0.0, "kind": "shallow donor"}]}, "ground_state": {"method": "r²SCAN+rVV10", "program": "our DFT code", "energy_above_hull_meV_per_atom": 17, "magnetic_order": "none"}, "notes_on_the_results": {"notes": ["VASP then ran HSE06 on three of the defect's structures and on the perfect cell, with the atoms held. Those are the states that were stable in r²SCAN or might become so, with any other spin that lay lowest in PBEsol but that neither of the two could hold, and the hybrid hasn't tested any other charge. The valence-band top is the perfect cell's highest level, moved by r²SCAN's step from its k-point to the true top, and the gap of 1.0 eV is HSE06's by our DFT code. These values leave out spin–orbit coupling, which narrows the ground state's gap by 0.11 eV.", "As the Fermi level rises through the gap, the defect's charge goes from +1 to 0. (+1/0) is shallow: no deeper state of its electron was found, and a hydrogen-like model with a calculated band mass of 0.067 free-electron masses binds it by under 0.01 eV. No negative state was found to be stable in the gap (though the crossing (+1/−1) lies only 0.45 eV inside the conduction band).", "Counting from the valence-band top, the study from r²SCAN+rVV10's energies, in the same gap, has (+1/0) shallow, under 0.01 eV from the conduction-band bottom by a hydrogen-like model.", "At a charge of +1, it has 3 Se at 2.75 to 3.21 Å and 1 As at 2.94 Å, where Hg had 1 As at 2.53 Å and 3 Se at 2.68 Å, and lies 1.2 Å off the site.", "In HSE06 some of the charge is in a band at a charge of 0, so that state is left out.", "Where La has a partly filled d or f shell, its levels are less sure, since its structures and spins come from semilocal functionals, and a hybrid too can misplace such a shell. At a charge of −1 the extra electrons spread widely from each of the search's usual starting structures that settled in PBEsol, whose conduction band lies too low. So four distorted starting structures were relaxed again at a k-point where that band lies 0.50 eV higher. The lowest structure that kept those electrons localised was relaxed in r²SCAN+rVV10 at the usual k-point, and kept them there too.", "These further numbers aren't settled. A state at a charge of 0 isn't counted, since some of the charge is in a band. If it is counted, then by HSE06's own states, at +1, 0 and −1, (+1/0) lies 0.68 eV inside the conduction band. The energy of so spread an electron depends on the cell. At its one k-point, the perfect crystal's lowest empty level lies 0.88 eV above the conduction-band bottom, and the electron gains up to 0.08 eV by exchange with itself."], "on_the_method": {"known_error": "Twenty donors' levels were 0.13 eV from measured ones on average, but the eight deeper than 0.1 eV were 0.3 off and the worst 1.2."}}, "run_times": {"this_property": ["Our DFT code, r²SCAN single point, 2 runs (10 atoms): 11 s (49 k-points) and 15 s (196 k-points) on 4 vCPUs (AMD EPYC).", "Our DFT code, r²SCAN single point with band energies (10 atoms, 121 k-points, bands at 88 k-points): 20 s on 16 vCPUs (AMD EPYC).", "Our DFT code, r²SCAN single point with band energies (10 atoms, 121 k-points, bands at 3 k-points): 15 s on 4 vCPUs (AMD EPYC).", "Our DFT code, HSE06 single point (10 atoms, 100 k-points): 1.9 min on 16 vCPUs (AMD EPYC).", "Our DFT code, r²SCAN single point with band energies (10 atoms, 100 k-points, bands at 4 k-points): 12 s on 4 vCPUs (AMD EPYC).", "Our DFT code, r²SCAN DFPT Γ-point phonons, permittivity and Born charges with their ground state (10 atoms, 196 k-points, further k-points of its own for the field's response): 3.1 min on 16 vCPUs (AMD EPYC).", "pydefect, finite-size charge corrections, 13 runs: 2 to 3 s each on 4 vCPUs (AMD EPYC), summing to 27 s.", "Its runs, timed or not, include those on the perfect crystal, and the semilocal search for the defect's structures."]}}